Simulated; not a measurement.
{"formula": "MgBeTe2", "space_group": "I-42d", "property": "lattice thermal conductivity", "of": {"temperature_K": 600}, "method": {"name": "the phonons' Boltzmann equation with three-phonon, four-phonon and isotope scattering, and wave-like tunnelling between branches, on forces from r²SCAN+rVV10", "program": "The DFT code, phono3py 4.13 and FourPhonon 1.3, with our own scripts for the force constants", "known_error": "In our test of r²SCAN near 300 K on 44 crystals that are bonded in three dimensions, it lay typically 13% above single crystals' measured values and 50% above polycrystals', and one in ten was off by a factor of 2."}, "notes": ["Mg and Be are ordered here on sites with like surroundings, over which a real sample may mix them at random. The conductivity is the ordered model's. Scattering by disorder is left out, so the disordered alloy's may be several times lower, above all where it mixes unlike masses.", "The conductivity is a mean over directions, for the perfect lattice as it is at 0 K, whether or not that survives to this temperature.", "The force constants were fitted to the forces in 140 randomly displaced supercells, with Born charges found by perturbation theory with r²SCAN.", "The strongest bonds set the cubic forces' share, which says little of a loosely held atom.", "The carriers' medians are weighted by the heat that each mode carries, and that of the free path needn't be the product of the other two. These medians follow whichever modes still carry the heat, so more scattering can raise them.", "Branches are counted from the lowest at each wavevector.", "The phonons' mesh has 1,210 wavevectors, and a listed mode's share of the heat is that of all its equivalent wavevectors together. The modes nearest Γ also stand for the longer waves that the mesh misses, so their shares, and those of the lowest frequencies, depend on the mesh. The four-phonon rates are sampled at random, so the lifetime and share of a mode that is scattered mostly that way can be far off.", "Tunnelling between branches is in the conductivity, and is left out of the shares of the heat and of the medians.", "The grains' walls are taken to scatter every phonon. The values by axis within one grain have the bulk crystal's tunnelling.", "Wavevectors q are in the reciprocal axes of the conventional cell.", "The values leave out spin–orbit coupling.", "The remaining notes are on the crystal's structure and ground state.", "The gap in r²SCAN+rVV10 is typically 20 to 30% too narrow, by our tests.", "With spin–orbit coupling a gap in r²SCAN+rVV10 is usually too narrow, so it needn't be nearer the real one than the gap without."], "structure": {"cell": {"a": 6.129, "c": 11.684}, "sites": [["Mg", "4a", 0, 0, 0], ["Be", "4b", 0, 0, 0.5], ["Te", "8d", 0.294, 0.25, 0.125]], "relaxed_in": "r²SCAN+rVV10", "starting_structure": "a calculated one, made by putting other elements into a structure from the Materials Project or the Crystallography Open Database and relaxing it with the learned potential PET-OMat"}, "values": {"conductivity_W_per_m_K": 6.7, "conductivity_by_axis_W_per_m_K": {"a": 6.9, "b": 6.9, "c": 6.2}, "isotopically_pure_conductivity_W_per_m_K": 7.0, "conductivity_in_100_nm_grains_W_per_m_K": 4.1, "conductivity_by_axis_within_one_100_nm_grain_W_per_m_K": {"a": 4.2, "b": 4.2, "c": 3.8}, "frequency_below_which_heat_is_carried_in_100_nm_grains_cm-1": {"50%": 66, "90%": 108}, "percent_of_heat_by_the_lowest_three_branches_in_100_nm_grains": 48, "lattice_thermal_diffusivity_mm2_per_s": 4.6, "isochoric_heat_capacity_MJ_per_m3_K": 1.46, "heat_carriers": {"median_free_path_nm": 39, "median_speed_km_per_s": 2.0, "median_lifetime_ps": 19, "percent_of_heat_capacity_that_carries_half_the_heat": 2.3}, "frequency_below_which_heat_is_carried_cm-1": {"50%": 48, "90%": 99}, "percent_of_heat_by_frequency_cm-1": {"0 to 20": 12, "20 to 40": 26, "40 to 60": 21, "60 to 80": 14, "80 to 100": 18, "100 to 120": 6, "over 120": 3}, "percent_of_heat_by_branch": {"1": 23, "2": 19, "3": 20, "4": 2, "5": 7, "6": 6, "7 to 24": 23}, "modes_that_carry_the_most_heat": [{"branch": 3, "at": "q = (1/11, 0, 0)", "equivalent_wavevectors": 4, "frequency_cm-1": 20, "speed_km_per_s": 4.1, "lifetime_ps": 120, "percent_of_heat": 3.2}, {"branch": 1, "at": "q = (1/11, 0, 0)", "equivalent_wavevectors": 4, "frequency_cm-1": 11, "speed_km_per_s": 2.3, "lifetime_ps": 360, "percent_of_heat": 3.1}, {"branch": 3, "at": "q = (1/11, 0, 1/5)", "equivalent_wavevectors": 8, "frequency_cm-1": 32, "speed_km_per_s": 4.1, "lifetime_ps": 49, "percent_of_heat": 2.6}, {"branch": 2, "at": "q = (1/11, 0, 0)", "equivalent_wavevectors": 4, "frequency_cm-1": 13, "speed_km_per_s": 2.6, "lifetime_ps": 220, "percent_of_heat": 2.3}, {"branch": 3, "at": "q = (0, 0, 1/5)", "equivalent_wavevectors": 2, "frequency_cm-1": 21, "speed_km_per_s": 3.7, "lifetime_ps": 110, "percent_of_heat": 1.4}, {"branch": 3, "at": "q = (1/11, 1/11, 0)", "equivalent_wavevectors": 4, "frequency_cm-1": 30, "speed_km_per_s": 4.1, "lifetime_ps": 58, "percent_of_heat": 1.4}, {"branch": 1, "at": "q = (2/11, 1/11, 1/5)", "equivalent_wavevectors": 16, "frequency_cm-1": 26, "speed_km_per_s": 2.4, "lifetime_ps": 49, "percent_of_heat": 1.3}, {"branch": 3, "at": "q = (1/11, 1/11, 1/5)", "equivalent_wavevectors": 8, "frequency_cm-1": 40, "speed_km_per_s": 4.2, "lifetime_ps": 26, "percent_of_heat": 1.3}], "heat_capacity_weighted_anharmonic_linewidth_percent_of_frequency": 1.5, "cubic_forces_at_classical_thermal_displacements_percent_of_harmonic": 28, "four_phonon_percent_of_heat_carrying_phonons_scattering": 25, "tunnelling_percent_of_conductivity": 2}, "ground_state": {"method": "r²SCAN+rVV10", "program": "dft", "energy_above_hull_meV_per_atom": 38, "magnetic_order": "none"}, "notes_on_the_results": {"notes": ["The conductivity would be 42% higher without four-phonon scattering, and 1% lower in the relaxation-time approximation.", "Our own correction for the longest sound waves, which phono3py's mesh samples poorly, gives 9% of the conductivity.", "Tunnelling isn't calculated again for the mean values without four-phonon scattering, with one isotope of each element and in grains, but is held at 0.13 W/(m K).", "By the fitted force constants, the lowest optical mode at Γ is 68 cm⁻¹, with 87% of its kinetic energy on Te and 12% on Mg; and the lowest mode of the waves that double the cell, at q = (1/2, 0, 1/2), is 51 cm⁻¹, with 91% of its kinetic energy on Te.", "A separate calculation of its harmonic spectrum, by frozen waves, found no imaginary mode at its own wavevectors."]}, "run_times": {"this_property": ["Drawing of randomly displaced supercells: 1 s on 4 vCPUs (Intel Xeon).", "r²SCAN+rVV10 single point, 48 runs: from 8 s (24 atoms, 9 k-points) to 71 s (40 atoms, 12 k-points) on 4 vCPUs, summing to 20 min.", "r²SCAN+rVV10 single point, 6 runs: from 3 s (40 atoms, 9 k-points) to 3 s (40 atoms, 16 k-points) on one H100 GPU, summing to 18 s.", "r²SCAN+rVV10 single point, 90 runs: from 5 s (24 atoms, 12 k-points) to 26 s (40 atoms, 2×2×2 k-mesh) on 16 vCPUs, summing to 15 min.", "r²SCAN DFPT permittivity and Born charges with their ground state (8 atoms, 75 k-points, further k-points of its own for the field's response): 8 s on 16 vCPUs (AMD EPYC).", "phono3py and FourPhonon, phonon Boltzmann transport with three-phonon scattering and randomly sampled four-phonon processes, after a fit of force constants to given forces (8 atoms, 1,210 three-phonon q-points): 3.7 min on 16 vCPUs (Intel Xeon).", "Together these used 6.4 vCPU-hours and 18 s of an H100."]}}